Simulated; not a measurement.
{"material": "A free film of polar orthorhombic (Pca2₁) ZrO2 with (100) faces, 6 layers of cations thick, at its crystal's own lattice, with 4 × (H2O taken up) on each face of the cell", "series": ["A free film of polar orthorhombic (Pca2₁) ZrO2 with (100) faces, 6 layers of cations thick, at its crystal's own lattice, with both faces ended alike. What changes is the ending.", "A free film of a compound in the phase polar orthorhombic (Pca2₁) with (100) faces, 6 layers of cations thick, at its crystal's own lattice, with 4 × (H2O taken up) on each face of the cell. What changes is the compound.", "A free film of ZrO2 with faces that come from the fluorite cube's {100}, 6 layers of cations thick, at its crystal's own lattice, with 4 × (H2O taken up) on each face of the cell. What changes is the phase and its face.", "A free film of polar orthorhombic (Pca2₁) ZrO2 with (100) faces, 6 layers of cations thick, at its crystal's own lattice, with n × (H2O taken up) on each face of the cell. What changes is the number n."], "method": "Plane-wave PAW DFT in VASP 6.6.1, with static nuclei and a 600 eV cutoff, on a neutral periodic film of Zr12O32H16 with 14 Å of vacuum and a dipole correction. It was cut from the crystal's r²SCAN+rVV10 structure (indexed on a cell of 5.273, 5.062 and 5.085 Å at 90.0°, 90.0° and 90.0°), with a face of 5.062 × 5.085 Å at 90.0°. Energies are on a 2×2 k-mesh that is shifted off Γ. Levels are on a 2×2 one with Γ, which can miss a band's edge, and so are HSE06's energies, as differences from r²SCAN+rVV10's. One-shot HSE06 is HSE06's energy and levels on r²SCAN+rVV10's orbitals, without self-consistency. There is no vibrational energy, substrate or electrode. The learned potential PET-MAD, with an electrostatic term of ours, relaxed 723 arrangements of a face on 1 cut of the crystal, with the inside held, and then 48 whole films. It also relaxed 1 start made from the forms that like films take at another thickness or strain, in a smaller cell or in a like compound. With steps from PET-MAD, r²SCAN+rVV10 relaxed 6 structures, and this is the lowest that keeps the phase. The others ended +0.01, +0.03, +0.04, +0.04 and +0.04 eV from it. No larger cell was searched, and no other phase unless this film or a like one fell into it. Every atom was free, with no symmetry. The other functionals' values are single points on that structure and on its crystal's. By our own marks, a film keeps its phase if at most a twentieth of its middle layers' bonds break, as few are new, and as vectors they lie within 0.35 Å of the crystal's on average. A bond that moves by over 1.2 Å counts as broken.", "known_errors": ["r²SCAN+rVV10's adsorption energies of water, with no vibrations, against 10 heats measured on oxides' powders: 39% off on average (our mark is 25%), and 10 are too large in size; the changes between them are 59% off (mark 50%), and 26 of 33 go the right way. This missed our marks.", "r²SCAN+rVV10's adsorption energies of water and ammonia, with no vibrations, against 6 from thermal desorption off single faces of TiO2 and MgO: 24% off on average (our mark is 25%), and 5 are too large in size; the changes between them are 40% off (mark 50%), and 6 of 6 go the right way. This met our marks.", "r²SCAN+rVV10's surface energies with water, against 7 measured on powders: 62% off on average (our mark is 25%), and 0 are too large in size; the changes between them are 92% off (mark 50%), and 13 of 17 go the right way. This missed our marks.", "The crystals' ionisation energies in HSE06, one-shot or self-consistent, against 9 from photoemission on oxides and GaN: 7% off on average (our mark is 10%), and 3 are too large in size; the changes between them are 71% off (mark 50%), and 24 of 27 go the right way. This missed our marks.", "A search with twice the effort, from another seed, found a lower form, by over 0.02 J/m², in 3 of 34 films with an ending or moved ions that keep their phase. The largest gain was 0.09 J/m², or 8% of their mean surface energy.", "The records give the forms so found, but a film with no such start may have missed as much.", "With hydrogen on the faces, the levels depend on which of several nearly tied arrangements is lowest. In 33 of our first 94 watered films with several forms, those within 0.1 eV of each other differed by over 0.5 eV in the vacuum's step, and by up to 1.9 eV, or 30% of an ionisation energy.", "In PBEsol, Quantum ESPRESSO's energies for each area differ from VASP's by 1.1% on average, in 82 of our bare films.", "On average over the 319 of our bare ZrO2 films that had both, one-shot HSE06 differs from self-consistent HSE06 by 0.2% in the energy for each area, +0.05 eV (+0.6%) in the ionisation energy and +0.12 eV (+2.4%) in the gap."], "doubts": ["Some of these results are doubtful; see the notes after them."], "thickness_at_the_crystal's_density_nm": 1.58, "r²SCAN+rVV10_phase": "Of the 42 bonds that its middle has as cut, it has broken 0, and it has made 0 new. As vectors they lie 0.01 Å from the crystal's. The coordination there is 6.8. So it keeps its phase.", "energies": {"about": "The film's energy over that of its crystal and the gases, for the area of its two faces, so it's their mean. The cell takes up 8 H2O, as free molecules at 0 K.", "surface_energy_J_per_m2": {"r²SCAN+rVV10": -1.057, "r²SCAN": -0.951, "PBEsol": -1.068, "LDA": -1.777, "one-shot HSE06": -0.67, "HSE06": -0.683}, "the_compound's_usual_phase": "monoclinic (P2₁/c)", "the_film's_energy_over_that_phase's_crystal_and_the_gases_meV_per_cation": {"r²SCAN+rVV10": -248.2, "r²SCAN": -204.7, "PBEsol": -233.8, "LDA": -435.7, "one-shot HSE06": -116.9, "HSE06": -120.3}, "its_own_crystal's_part_of_that_meV_per_cation": {"r²SCAN+rVV10": 34.8, "r²SCAN": 50.0, "PBEsol": 52.3, "LDA": 40.1, "one-shot HSE06": 62.4, "HSE06": 62.7}, "coverage": "15.54 × (H2O taken up) per nm²", "energy_of_the_change_from_the_bare_film_eV": {"for": "each (H2O taken up)", "r²SCAN+rVV10": -1.134, "r²SCAN": -0.986, "PBEsol": -1.014, "LDA": -1.411, "one-shot HSE06": -0.82, "HSE06": -0.826, "methods_agree_on_the_sign": "yes"}}, "r²SCAN+rVV10_stress": {"about": "The film's stress beyond its crystal's, as the mean of its two faces. It's positive where a face would shrink, and x is along the cell's first axis.", "surface_stress_N_per_m": {"xx": -0.41, "yy": -1.46, "xy": -0.21}}, "r²SCAN+rVV10_polarisation": {"cations'_mean_shift_against_the_anions_along_x_y_and_the_normal_A": {"in_the_crystal": [0.0, -0.289, 0.0], "in_the_film's_middle": [0.001, -0.287, 0.001]}, "about_that_shift": "The film's is the crystal's, plus the mean change in each middle cation's offset from the centre of the 8 anions that are its nearest in the unstrained crystal.", "that_shift_in_the_middle_along_the_crystal's_as_percent_of_it": 99}, "levels_eV": {"the_top's_vacuum_over_the_bottom's": {"r²SCAN+rVV10": -1.56, "r²SCAN": -1.56, "PBEsol": -1.6, "LDA": -1.66, "HSE06": -1.57}, "about_the_edges": "Against the vacuum beside each face. The film's own edges are its last filled and first empty levels, wherever in the film they lie. The crystal's edges are those of the bulk, placed by the mean potential at the middle layers' cations, so they leave out surface states and confinement.", "the_film's_own_edges": {"r²SCAN+rVV10": {"top": {"ionisation_energy": 5.81, "electron_affinity": 1.28}, "bottom": {"ionisation_energy": 7.37, "electron_affinity": 2.84}, "gap": 4.53}, "one-shot HSE06": {"top": {"ionisation_energy": 6.57, "electron_affinity": 0.92}, "bottom": {"ionisation_energy": 8.13, "electron_affinity": 2.47}, "gap": 5.65}, "HSE06": {"top": {"ionisation_energy": 6.58, "electron_affinity": 0.97}, "bottom": {"ionisation_energy": 8.15, "electron_affinity": 2.54}, "gap": 5.6}}, "the_crystal's_edges": {"r²SCAN+rVV10": {"top": {"ionisation_energy": 5.71, "electron_affinity": 1.33}, "bottom": {"ionisation_energy": 7.27, "electron_affinity": 2.89}, "gap": 4.38}, "one-shot HSE06": {"top": {"ionisation_energy": 6.46, "electron_affinity": 0.85}, "bottom": {"ionisation_energy": 8.02, "electron_affinity": 2.41}, "gap": 5.61}, "HSE06": {"top": {"ionisation_energy": 6.48, "electron_affinity": 0.97}, "bottom": {"ionisation_energy": 8.05, "electron_affinity": 2.54}, "gap": 5.51}}, "change_in_the_crystal's_ionisation_energy_from_the_bare_film_as_the_faces'_mean": {"r²SCAN+rVV10": -1.29, "one-shot HSE06": -1.29, "HSE06": -1.28, "methods_agree_on_the_sign": "yes"}}, "r²SCAN+rVV10_structure": {"about": "Coordinations are Hoppe's effective ones, with their weighted bond lengths. An anion's charge is Bader's, with its hydrogens'. A face's anions are those down to 1.2 Å under its outer layer of cations.", "space_group_within_0.05_A": "P1", "its_cut_leaves_two_like_faces": true, "the_crystal": {"coordination": 6.8, "bond_A": 2.148, "bader_charge_e": 2.68, "anions": ["4 O on 3 cations at 2.12 Å, -1.33 e", "4 O on 4 cations at 2.19 Å, -1.35 e"]}, "layers_of_cations_from_the_top": {"coordination": [6.8, 6.8, 6.8, 6.7, 6.7, 6.5], "bond_A": [2.145, 2.149, 2.148, 2.147, 2.145, 2.14], "bader_charge_e": [2.7, 2.68, 2.68, 2.68, 2.68, 2.68]}, "spacings_between_them_A": [2.638, 2.636, 2.638, 2.641, 2.656], "their_changes_from_the_crystal's_percent": [0.1, 0.0, 0.1, 0.1, 0.7], "each_face's_anions_and_any_foreign_ones_inside": {"top": ["1 O on 3 cations at 2.14 Å, -1.34 e", "1 OH on 1 cation at 2.16 Å, -0.71 e", "3 OH on 2 cations at 2.15 Å, -0.68 e", "2 OH2 on 0 cations, -0.00 e"], "bottom": ["1 O on 2 cations at 2.03 Å, -1.27 e", "1 O on 3 cations at 2.14 Å, -1.34 e", "2 OH on 2 cations at 2.20 Å, -0.70 e", "2 OH2 on 0 cations, +0.00 e", "1 OH2 on 1 cation at 2.33 Å, -0.00 e"]}, "cell_A": [[5.062, 0.0, 0.0], [0.0, 5.085, 0.0], [0.0, 0.0, 35.5]], "fractional_positions": {"H": "0.6227 0.0300 0.8028; 0.7691 0.7825 0.7881; 0.2590 0.6986 0.7868; 0.0832 0.4727 0.7678; 0.0735 0.0541 0.7540; 0.5251 0.9427 0.7415; 0.7308 0.3618 0.7261; 0.1097 0.6783 0.7254; 0.2191 0.2524 0.2833; 0.8460 0.7626 0.2559; 0.5413 0.0517 0.2489; 0.0149 0.5316 0.2354; 0.4900 0.4216 0.2321; 0.0219 0.0898 0.2241; 0.8214 0.2601 0.2011; 0.3399 0.3110 0.1972", "O": "0.5931 0.8649 0.7903; 0.0813 0.6589 0.7781; 0.0664 0.2224 0.7415; 0.5944 0.4822 0.7171; 0.5130 0.9820 0.7146; 0.0927 0.6418 0.6986; 0.9309 0.1217 0.6632; 0.4497 0.4984 0.6458; 0.4644 0.0010 0.6421; 0.9251 0.6156 0.6268; 0.0705 0.1130 0.5879; 0.5406 0.5005 0.5727; 0.5379 0.0002 0.5677; 0.0716 0.6123 0.5528; 0.9304 0.1121 0.5135; 0.4625 0.5009 0.4988; 0.4627 0.0006 0.4932; 0.9309 0.6114 0.4785; 0.0700 0.1112 0.4390; 0.5372 0.5013 0.4250; 0.5383 0.0006 0.4187; 0.0696 0.6117 0.4038; 0.9287 0.1147 0.3646; 0.4680 0.5056 0.3517; 0.4577 0.0030 0.3442; 0.9291 0.6172 0.3271; 0.0756 0.1265 0.2893; 0.4688 0.4594 0.2797; 0.5873 0.9631 0.2722; 0.0262 0.6978 0.2499; 0.0097 0.2446 0.2083; 0.5166 0.3414 0.2071", "Zr": "0.2689 0.2552 0.6883; 0.7212 0.7490 0.6751; 0.7337 0.2499 0.6122; 0.2671 0.7494 0.6025; 0.2679 0.2497 0.5378; 0.7335 0.7495 0.5285; 0.7334 0.2502 0.4634; 0.2680 0.7497 0.4543; 0.2667 0.2505 0.3891; 0.7368 0.7546 0.3798; 0.7217 0.2576 0.3145; 0.2739 0.7526 0.3048"}}, "notes_on_the_results": {"doubts": ["The bare film that its change counts from is only metastable, 0.03 J/m² over one that has left the phase, in r²SCAN+rVV10.", "Some of its molecules are on no cation, and can turn at little cost, so its levels and the vacuum's step are those of just one of many nearly tied arrangements."]}, "run_times": ["a crystal's r²SCAN+rVV10 relaxation in VASP, with steps from PET-MAD, 2 runs (12 atoms): 274 to 1,361 s each on 16 vCPUs (AMD EPYC).", "a search of the faces with the learned potential PET-MAD, 5 runs (36 to 60 atoms): 157 to 599 s each on 16 vCPUs (AMD EPYC, Intel Xeon).", "a film's r²SCAN+rVV10 relaxation in VASP, with steps from PET-MAD, 8 runs (36 to 60 atoms): 494 to 1,897 s each on 16 vCPUs (AMD EPYC).", "relaxations with the learned potential PET-MAD, 4 runs (36 to 60 atoms): 32 to 56 s each on 8 vCPUs (AMD EPYC, Intel Xeon).", "a film's single points in VASP, in r²SCAN+rVV10, r²SCAN, PBEsol and the LDA, with Bader's charges by critic2, 2 runs (36 to 60 atoms): 513 to 1,037 s each on 16 vCPUs (Intel Xeon).", "a film's one-shot HSE06 single point in VASP, after one in r²SCAN+rVV10, 2 runs (36 to 60 atoms): 331 to 695 s each on 16 vCPUs (AMD EPYC).", "a film's HSE06 single point in VASP, after one in r²SCAN+rVV10, 2 runs (36 to 60 atoms): 2,186 to 3,734 s each on 32 vCPUs (Intel Xeon).", "a crystal's single points in VASP, in r²SCAN+rVV10, r²SCAN, PBEsol and the LDA, with Bader's charges by critic2 (12 atoms): 202 s on 8 vCPUs (AMD EPYC).", "a crystal's one-shot HSE06 single point in VASP, after one in r²SCAN+rVV10, 3 runs (12 atoms): 118 to 197 s each on 8 vCPUs (AMD EPYC).", "a crystal's HSE06 single point in VASP, after one in r²SCAN+rVV10 (12 atoms): 620 s on 16 vCPUs (AMD EPYC).", "a crystal's single points in VASP, in r²SCAN+rVV10, r²SCAN, PBEsol and the LDA, with Bader's charges by critic2, 2 runs (12 atoms): 179 to 240 s each on 16 vCPUs (AMD EPYC).", "a crystal's HSE06 single point in VASP, after one in r²SCAN+rVV10, 2 runs (12 atoms): 1,148 to 1,197 s each on 32 vCPUs (AMD EPYC).", "a molecule's r²SCAN+rVV10 relaxation in VASP, and its single points in the other functionals (3 atoms): 457 s on 16 vCPUs (AMD EPYC)."]}